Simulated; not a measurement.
{"step": "Al(C2H5)2I* → Al(C2H5)I* + C2H5*", "face": "D0₂₃-ZrAl₃(110)", "about": "Part of a network of reactions for the thermal atomic layer deposition of ZrAl3 on itself. The slab was cut from the crystal at rev-vdW-DF2's lattice (a = 4.007, c = 17.296 Å), and is 8.6 Å thick, with its lowest 57% of atoms held and Al outermost. In rev-vdW-DF2 it had the lowest surface energy of 26 endings of 5 low-index faces that aren't polar, each in its smallest cell, at chemical potentials midway between those of the film's equilibria with its two neighbouring solids. In rev-vdW-DF2's tests of this slab with Cl, CO and an adatom, a finer k-mesh than the energies' moved an energy of adsorption by up to 0.03 eV (1.9%), a wider cell (where the site was the same) by 0.01 eV (0.7%), and more held layers by 0.05 eV (3.6%), where the percentages are of those energies' mean size. The film is taken to be this form of the crystal, though it may grow in another, or be amorphous.", "method": "Plane-wave PAW DFT in our DFT code. rev-vdW-DF2 made the structures and vibrations, from starts that learned potentials proposed, and r²SCAN+rVV10, optB88-vdW and RPBE are single points on those structures. optB88-vdW is close kin to rev-vdW-DF2, so their agreement shows little, and RPBE has no dispersion, so it binds large fragments too weakly. A star marks what is adsorbed. Each fragment is alone in its cell on a clean face, where a film that grows is crowded and rough. Energies are electronic, with no zero-point energy unless they say so. The slab is Al66Zr18, with its lowest 48 atoms held, in a cell of 1.47 nm² by 27.5 Å, with a dipole correction. Its k-mesh is 2×2 shifted for structures and 3×3 shifted for energies, which are extrapolated from a Gaussian smearing of 0.2 eV. Each energy had a search for lower electronic states. rev-vdW-DF2's also tested for a magnet, and the other methods have spin only where it found one. Wavenumbers are with the slab held still, so by the reduced mass the stretch of a bond to one of its atoms is too low, by up to about half where that atom is much the lighter. Reactants and products are each at their lowest found, and apart, from runs that aren't among those timed here. Free molecules and solids were relaxed in rev-vdW-DF2 too, in cells and meshes of their own, and each method has one cutoff for them and the slab. Atoms count as bonded within 1.22 times the sum of their covalent radii plus 0.1 Å, and hollows of different stacking aren't told apart.", "search": "The learned potential PET-MAD began 18 scans and 40 guesses with the bonds half made, and refined the lowest, which it also tried at 24 other places. Another learned potential climbed from 32 copies of the lowest tops. DFT tried 4 of the lowest paths, and a lower one may exist. Moves between sites and conformers are taken to be faster than the step. One calculator jumped between all these structures, which is the likely cause of any warning on its trajectory's energy.", "known_errors": ["Against 15 barriers of small molecules on Ru, Rh, Ir and NiAl, derived from measurements (three are those of functionals that match molecular beams, one of them RPBE), the mean absolute error was 0.41 eV (46% of the mean size) in rev-vdW-DF2, 0.50 (55%) in r²SCAN+rVV10, 0.35 (39%) in optB88-vdW and 0.16 (18%) in RPBE. On average rev-vdW-DF2 put the 7 from the gas 0.56 eV (77%) too low, the 5 splittings on the surface 0.29 eV (31%) too low and the 3 recombinations 0.28 eV (22%) too high. In rev-vdW-DF2, 29 differences between them of over 0.2 eV (0.87 on average) were 58% off, and 86% had the right sign. So rev-vdW-DF2 missed our pass mark (0.2 eV and 25%, with differences under 50% off and 85% right in sign). RPBE met it. Trends between faces are barely tested. No measured case had a halogen, a precursor or a large ligand, or was on Mo or a silicide.", "In all 26 whole reactions that were checked against tabulated enthalpies (of metal halides, carbonyls and RuO₄), all four methods put the way from the gaseous precursor to the film too far uphill, by a mean 1.6 to 1.9 eV a molecule (47% to 57% of the mean size). Their spread doesn't show this error, and how it's shared among the steps is unknown.", "A random 162 steps were searched again on PET-MAD alone, about three times as hard and from another seed. In rev-vdW-DF2 its top was over 0.1 eV lower (about 14% of a typical barrier) in 24, and that much higher in 11. Only 10 of the lower ones were converged saddles that lead to the products, and those were at most 0.5 eV lower.", "As a test of the program alone, VASP made r²SCAN+rVV10 single points on the same structures for 1099 steps of smaller fragments without spin. Its barriers differed from our DFT code's by a mean 0.004 eV (0.6% of their mean size), and by at most 0.03."], "outcome": "On the lowest proposed path DFT found no saddle, and its start relaxed straight to the products. The top is no stationary point: DFT relaxed it with its reacting coordinates held where PET-MAD's path was highest, and with springs on any other bond within the adsorbate that was about to part.", "top_above_the_free_molecule_eV": {"rev-vdW-DF2": -1.78, "r²SCAN+rVV10": -1.85, "optB88-vdW": -1.78, "RPBE": -0.65, "range": "1.20 eV, 79% of their mean size (0.07 eV without RPBE)", "signs": "agree"}, "rates": {"about": "By transition-state theory, at kT/h over the highest in free energy of the top and the two sides, with no tunnelling, diffusion or count of equivalent paths. Where two fragments meet, a constant is per site, and is to be multiplied by both coverages. The adsorbate's atoms vibrate harmonically on a rigid slab, with imaginary modes and those under 50 cm⁻¹ raised to that, which understates the entropy of what is loosely bound.", "°C": [200, 300, 400], "backward": {"rev-vdW-DF2_zero_point_change_to_the_top_eV": 0.0, "rev-vdW-DF2_prefactor_over_the_top_at_300_°C_per_s": "2.9e+11", "log10_rate_constant_per_s": {"rev-vdW-DF2": [10.5, 10.6, 10.7], "r²SCAN+rVV10": [10.5, 10.7, 10.8], "optB88-vdW": [10.5, 10.7, 10.8], "RPBE": [8.6, 9.1, 9.4], "range": [1.9, 1.6, 1.4], "range_without_RPBE": [0.0, 0.1, 0.1]}}}, "in_rev-vdW-DF2": {"apart": {"Al(C2H5)I*": "Al to 4 Al and 1 Zr; I to 1 Al", "C2H5*": "C to 1 Al"}, "along_the_path": {"top": {"eV_against_the_top_on_the_structures_mesh": 0.0, "parting_Al1–C9_Å": 3.01, "bonded": "Al to 4 Al and 1 Zr; C to 1 Al; I to 1 Al"}, "after": {"eV_against_the_top_on_the_structures_mesh": -0.17, "parting_Al1–C9_Å": 3.42, "bonded": "Al to 3 Al and 1 Zr; C to 1 Al; I to 2 Al"}}, "at_the_top": {"bonds_to_the_slab_Å": {"Al1–Zr(s)": [2.8], "Al1–Al(s)": [2.88, 2.93, 3.02, 3.04], "C9–Al(s)": [2.04], "I16–Al(s)": [2.74]}, "own_bonds_Å": {"Al1–C2": 2.0, "C2–C5": 1.53, "C9–C12": 1.53, "Al1–I16": 2.9}, "bader_charge_e": -1.2, "bader_charges_e": {"Al1": 0.96, "C2": -0.66, "C5": 0.04, "C9": -0.63, "C12": 0.01, "I16": -0.71}, "work_function_eV": {"clean": 4.21, "with_it": 4.32}, "d_band_centre_of_the_bonded_atoms_when_clean_eV": 1.24, "largest_move_of_a_slab_atom_Å": 0.34, "wavenumbers_cm-1": "22 32 34 54 73 78 98 116 136 138 149 192 213 234 251 291 422 538 555 600 884 900 928 935 980 989 1155 1163 1211 1212 1345 1361 1368 1384 1432 1440 1445 1453 2879 2887 2895 2916 2919 2938 2949 2961 2970 2988", "structure_Å": "Al1 0.00 0.00 1.30; C2 -0.73 -1.15 2.76; H3 -1.38 -0.50 3.37; H4 -1.42 -1.84 2.22; C5 0.20 -1.96 3.66; H6 0.88 -2.61 3.08; H7 0.84 -1.31 4.28; H8 -0.36 -2.61 4.35; C9 2.89 -0.32 2.07; H10 1.95 -0.26 2.64; H11 3.25 -1.35 2.25; C12 3.86 0.70 2.66; H13 3.52 1.74 2.47; H14 4.87 0.60 2.23; H15 3.97 0.60 3.75; I16 0.19 2.52 2.74; Zr(s) 0.08 0.29 -1.48; Al(s) -0.42 2.75 0.08; Al(s) -2.44 0.78 -0.03; Al(s) 2.73 -0.24 0.03; Al(s) 0.67 -2.33 -0.35"}}, "notes": ["Al(C2H5)2I* has no energy, as it relaxed to Al(C2H5)* + C2H5* + I*.", "Past the top further bonds part, to give Al(C2H5)* + C2H5* + I*, so the path doesn't end at the equation's products, and any backward rate follows only from detailed balance.", "No barrier was sought between the gas and its adsorbed state."], "run_times": ["a search for a fragment's poses with the learned potential PET-MAD (100 atoms): 984 s on 16 vCPUs (AMD EPYC).", "a search for a step's saddles with the learned potential PET-MAD (100 atoms): 1,358 s on 16 vCPUs (Intel Xeon).", "rev-vdW-DF2 search for a saddle and its ends in our DFT code, with the learned potential PET-MAD choosing the steps, 2 runs (100 atoms): 172 to 674 s each on 16 vCPUs (AMD EPYC, Intel Xeon).", "rev-vdW-DF2 relaxation of a slab in our DFT code (84 atoms): 34 s on 16 vCPUs (Intel Xeon).", "rev-vdW-DF2 single point on a slab in our DFT code, with a search for lower electronic states, 3 runs (84 to 100 atoms): 20 to 343 s each on 16 vCPUs (AMD EPYC).", "r²SCAN+rVV10 single point on a slab in our DFT code, with a search for lower electronic states, 2 runs (84 to 100 atoms): 112 to 595 s each on 16 vCPUs (AMD EPYC, Intel Xeon).", "optB88-vdW single point on a slab in our DFT code, with a search for lower electronic states, 2 runs (84 to 100 atoms): 71 to 96 s each on 16 vCPUs (AMD EPYC, Intel Xeon).", "RPBE single point on a slab in our DFT code, with a search for lower electronic states, 2 runs (84 to 100 atoms): 30 to 51 s each on 16 vCPUs (AMD EPYC, Intel Xeon).", "searches for saddles and their ends with a learned potential, and not DFT (100 atoms): 36 s on one shared H100.", "rev-vdW-DF2 force constants of an adsorbate by finite differences in our DFT code, 3 runs (100 atoms): 599 to 1,930 s each on 16 vCPUs (AMD EPYC, Intel Xeon)."]}